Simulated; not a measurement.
{"formula": "Ca3Au2Sn2", "space_group": "C2/m", "property": "Bader charges", "method": {"name": "r²SCAN, with Bader's analysis of the density", "program": "our DFT code", "known_error": "In our tests on over 100 crystals, our DFT code's and VASP's mean charges of an element differed by 0.01 e in the median, and by about 0.3 e at most, in perchlorates, where our DFT code's match a calculation with all the electrons."}, "notes": ["Sites are numbered by element in the order of the structure's list, and are given only where an element's atoms differ by 0.05 e or more.", "A Bader charge is not an oxidation state: in a salt it's usually smaller, and in an alloy it also counts how the atoms share the space.", "Our own script averages the atoms' charges, and gives any maximum of the density on a bond between two like atoms of a non-metal or metalloid to those atoms.", "Electrons between the atoms, as in an electride, count as an atom's unless the density has a maximum there.", "The values leave out spin–orbit coupling."], "values": {"mean_charges_e": {"Ca": 1.41, "Au": -1.01, "Sn": -1.1}, "charges_of_unlike_sites_e": {"Ca1": 1.44, "Ca2": 1.39}, "mean_basin_volumes_Å3": {"Ca": 15.1, "Au": 30.6, "Sn": 41.2}}, "structure": {"cell": {"a": 11.4, "b": 4.549, "c": 7.641, "beta": 107.49}, "sites": [["Ca", "2a", 0, 0, 0], ["Ca", "4i", 0.1716, 0, 0.6532], ["Au", "4i", 0.3203, 0, 0.0686], ["Sn", "4i", 0.4542, 0, 0.6575]], "relaxed_in": "r²SCAN", "starting_structure": "a calculated one from the Alexandria database"}, "ground_state": {"method": "r²SCAN", "program": "our DFT code", "energy_above_hull_meV_per_atom": 40, "magnetic_order": "none"}, "run_times": {"this_property": ["Our DFT code, r²SCAN single point with Bader charges (7 atoms, 576 k-points): 10 s on 16 vCPUs (AMD EPYC)."]}}